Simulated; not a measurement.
{"formula": "C9H7I2Mo", "space_group": "P-1", "property": "refractive index and optical absorption", "method": {"name": "r²SCAN+rVV10 by independent particles, moved to HSE06's gap, without excitons, local fields, phonons or spin–orbit coupling", "program": "dft", "known_error": "In our tests on three crystals of molecules or rare-gas atoms the refractive index was 6 to 9% too high, partly because their relaxed cells are denser than the measured ones."}, "notes": ["If p, d or f levels of I form a band edge, spin–orbit coupling mixes them, which can brighten a weak or forbidden transition, though not one that parity forbids, and can shrink the spread between polarisations.", "The onsets rest on HSE06's gap, which is too narrow in such crystals, and leave out excitons, which lower a real edge and so take back much of that error, or reverse it. In our two tests, that gap lay 0.3 and 0.4 eV above the measured edge of absorption.", "Coordinates of k are in the reciprocal axes of the conventional cell."], "caution": "The crystal's structure or ground state is in some doubt; see the notes after the results.", "structure": {"cell": {"a": 7.962, "b": 8.438, "c": 8.625, "alpha": 102.43, "beta": 117.06, "gamma": 92.43}, "sites": [["Mo", "2i", 0.0374, 0.3956, 0.3797], ["C", "2i", 0.0107, 0.8776, 0.8144], ["C", "2i", 0.0544, 0.7635, 0.9239], ["C", "2i", 0.1093, 0.3631, 0.1548], ["C", "2i", 0.1469, 0.0168, 0.8625], ["C", "2i", 0.1785, 0.18, 0.334], ["C", "2i", 0.2362, 0.7887, 0.0775], ["C", "2i", 0.2578, 0.3226, 0.3084], ["C", "2i", 0.3172, 0.0421, 0.0176], ["C", "2i", 0.3624, 0.9275, 0.1234], ["H", "2i", 0.113, 0.1044, 0.7813], ["H", "2i", 0.1263, 0.458, 0.0948], ["H", "2i", 0.254, 0.1159, 0.4348], ["H", "2i", 0.273, 0.7021, 0.1595], ["H", "2i", 0.4053, 0.3813, 0.3824], ["H", "2i", 0.4205, 0.1516, 0.0613], ["H", "2i", 0.5009, 0.9507, 0.2426], ["I", "2i", 0.1901, 0.7344, 0.4902], ["I", "2i", 0.2914, 0.4493, 0.7525]], "relaxed_in": "r²SCAN+rVV10", "starting_structure": "a measured one from the Crystallography Open Database"}, "values": {"refractive_index_at_long_wavelengths": 2.11, "electronic_permittivity": 4.46, "refractive_index_at_589_nm": 2.24, "refractive_index_at_589_nm_by_polarisation": {"at 35° from a": 2.15, "at 47° from b": 2.17, "at 50° from c": 2.39}, "birefringence_at_long_wavelengths": 0.162, "birefringence_at_589_nm": 0.24, "abbe_number": null, "onset_of_direct_absorption_at_1_per_μm_eV": 2.41, "onset_above_band_gap_eV": 0.38, "onset_of_direct_absorption_at_10_per_μm_eV": 3.7, "direct_absorption_at_589_nm_per_μm": 0, "efficiency_of_an_ideal_solar_cell_0.5_μm_thick_by_direct_absorption_percent": 10.7}, "ground_state": {"method": "r²SCAN+rVV10", "program": "dft", "energy_above_hull_meV_per_atom": 178, "magnetic_order": "none"}, "notes_on_the_results": {"notes": ["Every transition is moved up by 0.90 eV, which makes the least direct gap 2.19 eV, as in HSE06. The band gap in HSE06 is 2.03 eV, and without phonons nothing is absorbed between the two.", "The transition across r²SCAN+rVV10's least direct gap, at the zone-boundary point k = (0, 0, 0.5), is weak: its Kane energy 2|p|²/m is 0.01 eV, as a mean over polarisations. The first transition at that point whose mean Kane energy is 1 eV or more lies 2.07 eV higher.", "Some polarisation reaches 1 per μm at 2.24 eV, and each has done so by 2.65 eV. But they don't all reach it at once until 3.28 eV.", "Up to 9 eV, the mean ε₂, smoothed by 0.1 eV, has peaks of 3.5 at 3.9 eV, 6.1 at 5.1 eV, 4.4 at 6.3 eV and 4.6 at 7.3 eV.", "The mean index rises by 0.0848 from 656 to 486 nm, for an Abbe number of 14.6, which doesn't count, since the crystal absorbs at or near those wavelengths.", "Sunlight (AM1.5G) offers 13.9 mA/cm² above the band gap of 2.03 eV, of which a film 500 nm thick on a mirror, with no reflection at its front, absorbs 6.8 by direct transitions. With only the radiative loss of a perfect absorber with that gap, a film's efficiency would be 10.7%.", "The remaining notes are on the crystal's structure and ground state.", "In our tests on crystals of molecules, so narrow a gap in r²SCAN+rVV10 was typically 25 to 40% narrower than HSE06's."]}, "run_times": {"this_property": ["HSE06 single point with band energies (38 atoms, 36 k-points, bands at 7 k-points): 65 s on 32 vCPUs (Intel Xeon).", "r²SCAN+rVV10 single point with independent-particle optics (38 atoms, 48 k-points, 210 bands, k·p interpolation between the k-points): 98 s on 16 vCPUs (Intel Xeon).", "r²SCAN+rVV10 single point with independent-particle optics (38 atoms, 48 k-points, 1 k-point for the optics, 58 empty bands): 57 s on 16 vCPUs (Intel Xeon).", "Together these used 76 vCPU-minutes."]}}